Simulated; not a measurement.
{"formula": "NaFe2(HPO4)(PO4)", "space_group": "P-1", "property": "magnetic ordering temperature, exchange couplings and magnons", "method": {"name": "r²SCAN+U (U = 2.5 eV on Fe) fit to collinear orders' energies, with a classical Monte Carlo", "program": "The DFT code and UppASD 6.0.2", "known_error": "On oxides and fluorides with a U it was mostly too low, and came within a quarter of the measured ordering temperature for 7 of 9 in our first test but only 1 of 11 in a second, where it gave 0.1 to 2 times the measured one, and it was far too high for a ferromagnetic iodide."}, "notes": ["These values belong to the calculated collinear order, which may well not be the real one, and another order would have others.", "The couplings are from the energies of collinear orders, with the relaxed crystal held. 26 runs were made, in cells of up to 56 atoms. The k-meshes have 12 to 24 points.", "The model leaves out anisotropy, which can hold a collinear order against a small gain.", "The Curie–Weiss temperature is much rougher than an ordering temperature, and can have the wrong sign where couplings compete.", "A coupling's neighbours are the number of such pairs that an atom of its first site has, on average.", "With the same couplings, quantum spins S would have mean-field and Curie–Weiss temperatures (S + 1)/S times as large as these classical ones.", "With a U the couplings and magnons may still be too strong. Classical spins order too low, which can hide that in the temperature.", "An element's sites are numbered as they come in the structure.", "The remaining notes are on the crystal's structure and ground state.", "In our tests on oxides, the gap in r²SCAN with a U missed measured ones by 0.5 eV on average, and was about as often too wide as too narrow.", "r²SCAN+U can choose the wrong magnetic order, or give one to a crystal that really has none."], "caution": "Some of these results are doubtful; see the notes after them.", "values": {"curie_temperature_K": null, "mean_field_temperature_K": null, "curie_weiss_temperature_K": -17, "model_keeps_the_order": false, "magnon_bandwidth_meV": null, "mean_spins_with_what_they_induce_μB": {"Fe1": 4.0, "Fe2": 4.0}, "chief_couplings": [{"pair": "Fe1–Fe1", "distance_Å": 3.45, "neighbours": 1, "spins": "parallel", "J_meV": 1.1}, {"pair": "Fe1–Fe1", "distance_Å": 4.08, "neighbours": 1, "spins": "parallel", "J_meV": -0.97}, {"pair": "Fe1–Fe1", "distance_Å": 5.19, "neighbours": 2, "spins": "parallel", "J_meV": -0.24}, {"pair": "Fe1–Fe2", "distance_Å": 3.59, "neighbours": 1, "spins": "opposed", "J_meV": -1.88}, {"pair": "Fe1–Fe2", "distance_Å": 4.27, "neighbours": 1, "spins": "opposed", "J_meV": -0.07}, {"pair": "Fe1–Fe2", "distance_Å": 5.22, "neighbours": 1, "spins": "opposed", "J_meV": -0.2}, {"pair": "Fe1–Fe2", "distance_Å": 5.63, "neighbours": 1, "spins": "opposed", "J_meV": -0.22}, {"pair": "Fe1–Fe2", "distance_Å": 5.63, "neighbours": 1, "spins": "opposed", "J_meV": -0.13}, {"pair": "Fe1–Fe2", "distance_Å": 5.99, "neighbours": 1, "spins": "opposed", "J_meV": -0.91}, {"pair": "Fe2–Fe2", "distance_Å": 4.92, "neighbours": 1, "spins": "parallel", "J_meV": -1.12}, {"pair": "Fe2–Fe2", "distance_Å": 5.2, "neighbours": 2, "spins": "parallel", "J_meV": -0.19}, {"pair": "Fe2–Fe2", "distance_Å": 5.2, "neighbours": 2, "spins": "parallel", "J_meV": -0.08}]}, "structure": {"cell": {"a": 5.192, "b": 8.501, "c": 8.866, "alpha": 94.53, "beta": 100.69, "gamma": 105.28}, "sites": [["Na", "2i", 0.0745, 0.313, 0.3133], ["Fe", "2i", 0.1839, 0.8804, 0.0931], ["Fe", "2i", 0.2779, 0.396, 0.7271], ["H", "2i", 0.4256, 0.9383, 0.624], ["P", "2i", 0.3517, 0.7473, 0.4263], ["P", "2i", 0.3781, 0.2571, 0.063], ["O", "2i", 0.1001, 0.6005, 0.365], ["O", "2i", 0.2069, 0.2587, 0.899], ["O", "2i", 0.1895, 0.1185, 0.1289], ["O", "2i", 0.3034, 0.8238, 0.584], ["O", "2i", 0.348, 0.7736, 0.9469], ["O", "2i", 0.38, 0.8792, 0.3171], ["O", "2i", 0.3893, 0.3085, 0.5396], ["O", "2i", 0.4167, 0.4178, 0.166]], "relaxed_in": "r²SCAN+U (U = 2.5 eV on Fe)", "starting_structure": "a calculated one from the Materials Project"}, "ground_state": {"method": "r²SCAN+U", "program": "dft", "energy_above_hull_meV_per_atom": 22, "magnetic_order": "ferrimagnetic"}, "notes_on_the_results": {"notes": ["They are fitted to E = −Σ J e·e over pairs of unit vectors, so a positive J favours parallel spins. There are 16 couplings, out to 6.7 Å, which take in those of longer bonds. Of the couplings, 3 are too small to tell from none, and taken as none. The fit misses the energies by 0.01 meV per spin, where those energies span 4.1 meV per spin. One of the orders lies 0.69 meV per spin below the calculated order.", "All of one atom's couplings add up to: Fe1 +3.06, Fe2 +1.74 meV. In such a sum each counts as positive where it favours this order. In the model, parallel spins lie 3.4 meV per spin above this order, with the structure held.", "Cooled in UppASD, the model ends in a spiral or canted state, 0.72 meV per spin below this order. That gain is 37.4% of the cooled state's energy. In that state the Fe1–Fe1 pairs at 4.08 Å that are parallel in this order have a mean cosine of −0.92, and the Fe1–Fe1 pairs at 5.19 Å that are parallel in this order have a mean cosine of −1.00.", "In a classical Monte Carlo (UppASD) the cooled state orders at 5.2 K, against 16 K in mean field. Since that state isn't the collinear order that was calculated, neither of its temperatures is given as a value. In one direction the order has next to no stiffness, so the Monte Carlo's figure depends much on the shape of the sample that was simulated, and isn't given as a value.", "The remaining notes are on the crystal's structure and ground state.", "Its opposed Fe moments are equal, as in an antiferromagnet, and it counts as ferrimagnetic only because no symmetry relates their sites."]}, "run_times": {"this_property": ["r²SCAN+U single point, 26 runs (spin-polarised): from 13 s (28 atoms, 24 k-points) to 43 s (56 atoms, 12 k-points) on 16 vCPUs (AMD EPYC), summing to 10 min.", "UppASD, classical Heisenberg Monte Carlo temperature scan with the model's ground state (4 spins and 21 couplings per cell, supercells of some thousands of spins): 71 s on 16 vCPUs (Intel Xeon).", "Together these used 3.1 vCPU-hours."]}}